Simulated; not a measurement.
{"formula": "Sr6In5Sn", "space_group": "Cmmm", "property": "relaxed structure and formation energy", "method": {"name": "r²SCAN", "program": "dft", "known_error": "On alloys and other crystals with few anions or none in our tests, it missed measured formation enthalpies by 0.05 eV per atom and volumes by 1.5% on average. Its competing phases and elements may have used any of our builds. Put on one zero, their energies agreed within 0.13 meV per atom in nine of ten, but about one magnetic run in fifty ended in another state."}, "notes": ["A learned potential took the relaxation's first steps, and DFT finished it. No distortion of lower symmetry was looked for, except any that an order of spins or orbitals brings, so the crystal may be unstable against one.", "The values with spin–orbit coupling rest on a further run, with no atom moved. All the others leave it out.", "The hull is built from a list of measured and predicted phases of these elements, in the same method. Most of those were relaxed by a learned potential and then loosely by DFT, which in a few left the potential's cell as it was.", "The states at the Fermi level are averaged over about 0.1 eV.", "A label such as Sr1 counts that element's sites, in the structure's order.", "The formation energy is relative to fcc Sr (ferromagnetic in r²SCAN, unlike the real metal; the moments lower that metal by about 8 meV per Sr atom), tetragonal In and grey Sn.", "Our list of phases has no other structure of this formula, so none was compared.", "r²SCAN puts grey tin, the reference for Sn, about 0.1 eV per atom too far below white tin, the metal (against the real difference in Mehl et al., arXiv:2010.07168). So a metal's formation energy can be about 0.1 eV too high for each Sn atom, as our fit to measured intermetallics also finds, with a wide scatter. That changes its energy above the hull only where elemental Sn is a competing phase."], "values": {"formation_energy_eV_per_atom": -0.564, "energy_above_hull_meV_per_atom": 62, "cohesive_energy_eV_per_atom": 2.73, "band_gap_eV": 0.0, "states_at_fermi_level_per_eV_per_atom": 0.54, "unenhanced_sommerfeld_coefficient_mJ_per_K2_per_mol_of_atoms": 1.27, "density_g_per_cm3": 5.06, "volume_Å3_per_atom": 33.31, "magnetic_order": "none", "formation_energy_with_spin_orbit_eV_per_atom": -0.568, "band_gap_with_spin_orbit_eV": 0.0, "states_at_fermi_level_with_spin_orbit_per_eV_per_atom": 0.53, "dimensions_of_bonding": 3, "is_polar": false, "nearest_neighbours_Å": {"Sr–In": 3.41, "Sr–Sn": 3.47}, "neighbours": {"Sr1": "2 Sn at 3.48 Å, 6 In (2 at 3.53, 2 at 3.58 and 2 at 3.65 Å) and 6 Sr (1 at 3.89, 4 at 4.05 and 1 at 4.07 Å)", "Sr2": "7 In at 3.41 to 3.53 Å, 1 Sn at 3.47 Å and 6 Sr at 3.97 to 4.17 Å", "In1": "8 Sr (4 at 3.48 and 4 at 3.53 Å)", "In2": "8 Sr (4 at 3.51, 2 at 3.53 and 2 at 3.58 Å)", "In3": "8 Sr (2 at 3.41, 4 at 3.51 and 2 at 3.65 Å)", "Sn": "8 Sr (4 at 3.47 and 4 at 3.48 Å)"}, "shortest_distances_of_other_pairs_Å": {"In–In": 3.84, "In–Sn": 3.98}, "lowest_mixture_of_other_formulas": [{"formula": "SrIn", "space_group": "Fdd2", "share_of_atoms": 0.5, "formation_energy_eV_per_atom": -0.564, "structure_is_from": "the Materials Project"}, {"formula": "SrIn2", "space_group": "P6_3/mmc", "share_of_atoms": 0.25, "formation_energy_eV_per_atom": -0.621, "structure_is_from": "the Materials Project"}, {"formula": "Sr2Sn", "space_group": "Pnma", "share_of_atoms": 0.25, "formation_energy_eV_per_atom": -0.753, "structure_is_from": "the Materials Project"}], "energy_above_that_mixture_meV_per_atom": 62}, "structure": {"cell": {"a": 5.766, "b": 17.426, "c": 7.956}, "sites": [["Sr", "4k", 0, 0, 0.2557], ["Sr", "8n", 0, 0.3365, 0.2507], ["In", "2b", 0.5, 0, 0], ["In", "4i", 0, 0.1692, 0], ["In", "4j", 0, 0.177, 0.5], ["Sn", "2c", 0.5, 0, 0.5]], "relaxed_in": "r²SCAN", "before_relaxation": {"source": "a calculated one from the Alexandria database", "space_group": "Cmmm", "cell": {"a": 5.74, "b": 17.287, "c": 8.135}, "sites": [["Sr", "4k", 0, 0, 0.2548], ["Sr", "8n", 0, 0.3354, 0.2502], ["In", "2b", 0.5, 0, 0], ["In", "4i", 0, 0.1679, 0], ["In", "4j", 0, 0.1739, 0.5], ["Sn", "2c", 0.5, 0, 0.5]]}}, "notes_on_the_results": {"notes": ["The relaxed crystal is itself among the listed phases, one from Alexandria.", "No lower state came from starting with parallel or opposed spins."]}, "run_times": {"relaxation_and_ground_state": ["The learned potential PET-MAD, first guess at the structure, which DFT may not use (12 atoms): 12 s on 4 vCPUs (AMD EPYC).", "r²SCAN single point, 6 runs (12 atoms): from 11 s (72 k-points, light settings) to 33 s (72 k-points, spin-polarised, light settings) on 4 vCPUs (AMD EPYC), summing to 2.3 min.", "r²SCAN single point, 5 runs: from 11 s (12 atoms, 216 k-points) to 21 s (24 atoms, 36 k-points, spin-polarised, light settings) on 16 vCPUs (AMD EPYC), summing to 88 s.", "r²SCAN relaxation (12 atoms, 120 k-points, 5 steps): 13 s on 16 vCPUs (AMD EPYC).", "r²SCAN single point with band energies (12 atoms, 144 k-points, bands at 118 k-points): 22 s on 16 vCPUs (AMD EPYC).", "r²SCAN single point with density of states (12 atoms, 48 k-points, 384-point k-mesh for the density of states): 13 s on 16 vCPUs (AMD EPYC).", "r²SCAN+SOC single point with density of states (12 atoms, 48 k-points, 384-point k-mesh for the density of states): 34 s on 16 vCPUs (AMD EPYC).", "Together these used 55 vCPU-minutes."]}}